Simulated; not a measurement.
{"material": "amorphous Ga₅₀In₄₃Zn₇ oxide", "nominal_atomic_percent": {"Ga": 20.28, "In": 17.44, "O": 59.43, "Zn": 2.84}, "how_its_cells_were_made": "The learned potential PET-MAD-S 1.6 cooled 6 melts of about 101 atoms (starting temperature 3100 to 3700 K) at 68 to 81 K/ps, with its pressure corrected to DFT's, to 45% of their starting temperature, and then to 300 K in a few ps. VASP, in r²SCAN+rVV10 without spin, then relaxed each glass's atoms and volume at 0 K. Springs kept the hot anions from pairing. So fast a quench leaves more disorder than a real glass has, and the composition may really crystallise or unmix.", "cells": 6, "density": {"method": "The volume that VASP's r²SCAN+rVV10 gave after the learned potential's quench.", "known_error": "It was 4% from the measured density (root mean square) in 45 oxide glasses and dense films.", "g_per_cm3": 6.03}, "thermal_conductivity": {"method": "Calculated by the harmonic theory of Allen and Feldman, in r²SCAN+rVV10 without spin, by our plane-wave PAW DFT code. That relaxed each cell's atoms again at its volume, to 0.003 eV/Å, and found its force constants by perturbation theory, at 500 eV and Γ. They were interpolated to 4×4×4 wavevectors, with the long-ranged forces of the Born charges. A mode's diffusivity sums its couplings to the others by the heat flux, and we gave that sum's delta function a Gaussian's standard deviation of 1 to 1.1 meV, which is four spacings of the lower half of the modes. The modes have Bose–Einstein statistics, and the structure is frozen at every temperature. Anharmonicity, the long free paths of sound waves, any electrons' heat and a film's interfaces are left out.", "known_error": "It usually reads low, and it failed its check on films. For about 55 bulk oxide glasses at room temperature, it gave a median 0.8 of the measured value, and 0.65 to 1.1 for eight in ten. About a quarter of those were measured as diffusivities, which we multiplied by our own heat capacities. For 19 oxide and nitride films the median was 0.8 too, but that range was 0.5 to 1.6, and it predicted the changes between one laboratory's films no better than assuming none. In–Zn and In–Ga–Zn oxides read 0.45 to 0.75, and no oxide of Hf or Zr could be checked. Other temperatures are nearly unchecked, and the cold values can be much lower still, as Si₃N₄'s was at 100 K.", "numerical_tests": "In tests on three to fourteen oxide cells each, other k-points, a higher cutoff or HSE06 moved the value at 300 K by under 2%. Twice the atoms moved Al₂O₃'s by 2%, and SiO₂'s by −1 ± 8%. VASP's force constants, with our own sum, agreed within 3% in two cells.", "at_300_k_w_per_m_k": 0.785, "its_standard_error_over_the_cells": 0.01, "by_cell_at_300_k_w_per_m_k": {"1": 0.782, "2": 0.781, "3": 0.752, "4": 0.768, "5": 0.808, "6": 0.822}, "thermal_diffusivity_at_300_k_mm2_per_s": 0.31, "by_temperature_w_per_m_k": {"100 K": 0.448, "150 K": 0.584, "200 K": 0.677, "250 K": 0.741, "300 K": 0.785, "400 K": 0.84, "500 K": 0.87, "600 K": 0.888}}, "minimum_thermal_conductivity": {"method": "Cahill and Pohl's formula, for comparison, with the speeds of sound from Voigt's averages of VASP's r²SCAN+rVV10 elastic constants. For those a learned potential proposed how the ions follow a strain.", "known_error": "For about 75 oxides and nitrides, the value at 300 K was a median 1.0 times the measured one, and 0.7 to 1.6 for eight in ten. Such cells' Young's moduli average about a fifth under the measured ones, so the speeds are probably a tenth low.", "longitudinal_and_transverse_speeds_km_per_s": [4.97, 2.57], "at_300_k_w_per_m_k": 0.93, "at_high_temperature_w_per_m_k": 1.0}, "thermodynamics": {"method": "Our harmonic sums over the same r²SCAN+rVV10 modes of our DFT code, at constant volume.", "known_error": "They weren't checked against measurements. They leave out anharmonicity, expansion, the glass transition and the configurational entropy.", "heat_capacity_j_per_g_k": {"100 K": 0.186, "150 K": 0.271, "200 K": 0.336, "250 K": 0.385, "300 K": 0.421, "400 K": 0.466, "500 K": 0.492, "600 K": 0.508}, "vibrational_entropy_at_300_k_j_per_k_and_mole_of_atoms": 21.1, "zero_point_energy_mev_per_atom": 65.5}, "vibrations": {"method": "Our sums over the same harmonic r²SCAN+rVV10 modes and Allen–Feldman diffusivities of our DFT code, with the cells pooled. A participation ratio is 1 where all atoms share a mode's energy equally.", "known_error": "They weren't checked against measurements. In four cells of various glasses, VASP's wavenumbers agreed within about 5 cm⁻¹ (root mean square). So small a cell describes the lowest band poorly, and overstates a localised mode's participation ratio.", "columns": ["per cent of the modes", "their mean diffusivity in mm²/s", "per cent of the conductivity at 300 K", "their mean participation ratio at Γ", "per cent of the infrared intensity at Γ, by the Born charges of every cell"], "by_wavenumber_per_cm": {"0 to 50": [1.8, 0.847, 6.5, 0.18, 0.2], "50 to 100": [8.5, 0.481, 17.0, 0.28, 1.2], "100 to 150": [11.5, 0.412, 19.3, 0.34, 2.3], "150 to 200": [9.9, 0.37, 14.5, 0.39, 4.0], "200 to 250": [9.0, 0.308, 10.6, 0.4, 5.2], "250 to 300": [7.6, 0.244, 6.8, 0.38, 6.9], "300 to 350": [7.0, 0.201, 4.8, 0.34, 7.3], "350 to 400": [5.5, 0.188, 3.4, 0.26, 8.0], "400 to 450": [4.8, 0.207, 3.0, 0.22, 13.4], "450 to 500": [5.6, 0.223, 3.5, 0.23, 14.1], "500 to 550": [5.9, 0.224, 3.4, 0.25, 12.2], "550 to 600": [5.8, 0.21, 2.8, 0.22, 7.9], "600 to 650": [5.4, 0.184, 2.1, 0.19, 6.4], "650 to 700": [5.1, 0.159, 1.5, 0.18, 5.9], "700 to 750": [3.9, 0.115, 0.8, 0.12, 3.0], "750 to 800": [2.1, 0.05, 0.2, 0.06, 1.6], "800 to 850": [0.6, 0.016, 0.0, 0.03, 0.4]}}, "dielectric_response": {"method": "Perturbation theory in r²SCAN+rVV10 by our DFT code, on a shifted 2×2×2 mesh, with the ions' part from the harmonic modes at Γ. One soft mode can dominate that part in a cell, so these are medians over every cell.", "known_error": "These weren't themselves checked against measurements. In 356 oxide cells both constants were a median 2% above those of a method in VASP, whose static constant erred by about 25% against measured oxides. That one was 1.6 to 1.8 times too high for five of nine films with much La or Zr, and only 0.4 to 0.6 of the four highest measured constants, those of Nb₂O₅, SrTa₂O₆, LaLuO₃ and a bismuth borate.", "electronic_dielectric_constant": 4.04, "static_dielectric_constant": 13.7, "mean_born_charges_e": {"Ga": 2.93, "In": 3.24, "O": -2.05, "Zn": 2.14}}, "run_times": ["r²SCAN+rVV10 relaxation, perturbation theory with a field and Allen–Feldman sums in our DFT code, 6 runs (99 to 101 atoms): 585 to 759 s each on 16 vCPUs (AMD EPYC)."]}